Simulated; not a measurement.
{"formula": "Zr3Rh2Si4", "space_group": "C2/m", "property": "orbital make-up of the electronic states", "method": {"name": "r²SCAN, with Löwdin's projections of the states", "program": "our DFT code", "known_error": "In our tests on 61 crystals, our DFT code and VASP agreed within 0.05 eV on a centre and 1 point on a share nine times in ten, but another choice of orbitals often changes a share by 10 to 60% of itself, and typically moves a centre by 0.1 eV, or by 0.3 for an early metal's d and 0.7 for a metal's p."}, "notes": ["Our DFT code projects the states on free atoms' orbitals, made orthogonal by Löwdin's method, and our own script averages over energy, so counts and shares are approximate.", "A shell's centre is the mean energy of the middle 80% of its filled states, over all its element's atoms, and its marks are the means around their 10% and 90% points. Its count includes its share of the bonds, so a formally empty shell has one too.", "Energies are from the Fermi level, and states are counted down to −12 eV, or −17 for Zr 4d and Si 3p. A shell may have gaps between its marks, so its centre is a mean and needn't be a level. Weight in a distant band can pull a mark far out, and the centre too.", "Densities of states are of both spins, and are converged to about 5%, except beside narrow peaks and in dips. Those at the Fermi level are averaged over about 0.1 eV, so beside a steep edge they take in its tail.", "The rest of the states lies in shells that aren't named, such as most elements' outer s, or in no orbital, as between the atoms. Most metals' empty p shells aren't projected on, so their neighbours' counts and shares take in part of that weight."], "structure": {"cell": {"a": 10.284, "b": 3.951, "c": 7.703, "beta": 109.82}, "sites": [["Zr", "2a", 0, 0, 0], ["Zr", "4i", 0.3778, 0, 0.302], ["Rh", "4i", 0.3145, 0, 0.6429], ["Si", "4i", 0.0796, 0, 0.4073], ["Si", "4i", 0.283, 0, 0.9309]], "relaxed_in": "r²SCAN", "starting_structure": "a calculated one from the Alexandria database"}, "values": {"filled_shells": {"Zr 4d": {"electrons_per_atom": 3.1, "centre_eV": -2.59, "lower_mark_eV": -6.9, "upper_mark_eV": -0.5}, "Rh 4d": {"electrons_per_atom": 8.4, "centre_eV": -3.49, "lower_mark_eV": -5.6, "upper_mark_eV": -1.3}, "Si 3p": {"electrons_per_atom": 2.9, "centre_eV": -3.93, "lower_mark_eV": -7.0, "upper_mark_eV": -1.2}}, "states_at_the_fermi_level_per_eV_per_atom": 0.38, "mean_states_per_eV_per_atom_in_ranges_from_the_fermi_level": {"−1.5 to 0 eV": 0.52, "−0.3 to 0 eV": 0.48, "0 to 0.3 eV": 0.42, "0 to 1.5 eV": 0.46}, "shares_at_the_fermi_level_percent": {"Zr 4d": 53, "Rh 4d": 25, "Si 3p": 15, "the rest": 7}, "states_at_the_fermi_level_per_eV_per_atom_of_its_element": {"Zr 4d": 0.6, "Rh 4d": 0.43, "Si 3p": 0.13}}, "ground_state": {"method": "r²SCAN", "program": "our DFT code", "energy_above_hull_meV_per_atom": 42, "magnetic_order": "none"}, "notes_on_the_results": {"notes": ["Within 1.5 eV of the Fermi level the density of states, per eV and atom and averaged over about 0.1 eV, is highest (0.62) at −1.45 eV. Within 1.5 eV of the Fermi level it is lowest (0.30) at +1.05 eV."]}, "run_times": {"this_property": ["Our DFT code, r²SCAN single point with density of states (9 atoms, 500 k-points, 2,916-point k-mesh for the density of states): 33 s on 16 vCPUs (AMD EPYC)."]}}